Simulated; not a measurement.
{"formula": "TlFe2Br6Cl2", "space_group": "P-3", "property": "effective masses", "method": {"name": "r²SCAN+U+rVV10 without spin–orbit coupling or phonons, as the bare bands' conductivity masses, averaged over each edge's carriers at 300 K", "program": "The DFT code and BoltzTraP2 26.3.1"}, "notes": ["A carrier's mass is the harmonic mean over directions.", "The distance to the next band is the least at one k-point, among the states within 0.1 eV of the edge.", "A density-of-states mass is that of one band with both spins which would hold as many carriers.", "The moments are held in their order, which a real crystal may have lost at 300 K. Another order, even of nearly the same energy, can halve or double a heavy mass.", "These masses can depend strongly on the U, and with the same U two codes differed by a quarter in one of our tests. Real carriers in such a crystal may hop as small polarons, which are left out.", "The remaining notes are on the crystal's structure and ground state.", "In our tests on five chlorides and bromides, the gap in r²SCAN with a U was up to 1.5 eV too narrow.", "r²SCAN+U+rVV10 can choose the wrong magnetic order, or give one to a crystal that really has none."], "caution": "Some of these results are doubtful; see the notes after them.", "values": {"electron_mass_mₑ": 0.63, "electron_masses_by_direction_mₑ": {"in the ab plane": 0.7, "along c": 0.52}, "electron_density_of_states_mass_mₑ": 0.34, "effective_density_of_conduction_states_at_300_K_per_cm3": 5.1e+18, "conduction_bottom_at": "Γ", "distance_to_the_next_conduction_band_of_its_spin_eV": 4.46, "distance_to_the_conduction_bottom_of_the_other_spin_eV": 1.1, "hole_mass_mₑ": 13, "hole_masses_by_direction_mₑ": {"in the ab plane": 14, "along c": 11}, "hole_density_of_states_mass_mₑ": 11, "effective_density_of_valence_states_at_300_K_per_cm3": 8.6e+20, "valence_top_at": "Γ", "distance_to_the_next_valence_band_of_its_spin_eV": 0.93, "distance_to_the_valence_top_of_the_other_spin_eV": 0.7}, "structure": {"cell": {"a": 6.777, "c": 9.433}, "sites": [["Tl", "1a", 0, 0, 0], ["Fe", "2d", "1/3", "2/3", 0.2698], ["Br", "6g", -0.0064, 0.3477, 0.1832], ["Cl", "2d", "1/3", "2/3", 0.4968]], "relaxed_in": "r²SCAN+U+rVV10 (U = 2.5 eV on Fe)", "starting_structure": "a calculated one from the Alexandria database"}, "ground_state": {"method": "r²SCAN+U+rVV10", "program": "dft", "energy_above_hull_meV_per_atom": 107, "magnetic_order": "ferromagnetic"}, "notes_on_the_results": {"notes": ["The gap of these bands, 0.40 eV, is well under HSE06's, 0.79, but HSE06 can overstate the gaps of such compounds, so either may be the nearer.", "The real crystal may be a metal, without these band edges."], "on_the_method": {"known_error": "We have no test on magnets or on bands as narrow as its holes', whose masses depend strongly on the functional and the U, and whose real carriers often hop as small polarons."}}, "run_times": {"this_property": ["r²SCAN+U+rVV10 single point with band energies, 6 runs (11 atoms, 150 k-points, spin-polarised): from 6 s (bands at 3 k-points) to 53 s (bands at 200 k-points) on 16 vCPUs, summing to 2.4 min.", "BoltzTraP2, band interpolation and Boltzmann transport (11 atoms, 2 bands, 239 irreducible k-points): 8 s on 4 vCPUs (Intel Xeon).", "Together these used 39 vCPU-minutes."]}}